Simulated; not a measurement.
{"formula": "K2Al2Sb3", "space_group": "P2_1/c", "property": "spin–orbit splittings at the band edges", "method": {"name": "r²SCAN with spin–orbit coupling", "program": "dft", "known_error": "In our tests on 11 semiconductors with no atom heavier than tellurium, r²SCAN's split-off energies were typically 5% under the measured ones (in Carrier and Wei, arXiv:cond-mat/0403409), while its gaps are usually too narrow, and its spin splittings have had only one test against measurement (Sakano et al., arXiv:1205.3005)."}, "notes": ["The bands, and so the gap, were made self-consistent with spin–orbit coupling, with no atom moved.", "The crystal has an inversion, which with time reversal keeps every level twofold, so no band's spins are split.", "Coordinates of k are in the reciprocal axes of the conventional cell.", "The remaining notes are on the crystal's structure and ground state.", "Without spin–orbit coupling, a narrow gap in r²SCAN+rVV10 of a compound of Sb, Te, Hg or Tl can be too wide as well as too narrow."], "values": {"r²SCAN_gap_without_the_coupling_eV": 1.18, "r²SCAN_gap_with_the_coupling_eV": 1.07, "valence_top_at": "near k = (0.08, 0, −0.5)", "conduction_bottom_at": "near k = (0, 0.49, 0)", "valence_spin_splitting_meV": 0, "valence_spin_splitting_coefficient_α_eV_Å": 0, "conduction_spin_splitting_meV": 0, "conduction_spin_splitting_coefficient_α_eV_Å": 0}, "structure": {"cell": {"a": 14.762, "b": 7.232, "c": 16.541, "beta": 90.58}, "sites": [["K", "4e", 0.0574, 0.0534, 0.1017], ["K", "4e", 0.1504, 0.5449, 0.019], ["K", "4e", 0.3598, 0.0293, 0.0084], ["K", "4e", 0.4253, 0.5336, 0.1086], ["Al", "4e", 0.0946, 0.738, 0.2618], ["Al", "4e", 0.187, 0.2184, 0.328], ["Al", "4e", 0.3157, 0.7344, 0.3225], ["Al", "4e", 0.4057, 0.2118, 0.2695], ["Sb", "4e", 0.0246, 0.0428, 0.3334], ["Sb", "4e", 0.1712, 0.5572, 0.3891], ["Sb", "4e", 0.2473, 0.6748, 0.6749], ["Sb", "4e", 0.2527, 0.2242, 0.1776], ["Sb", "4e", 0.3358, 0.0514, 0.4026], ["Sb", "4e", 0.4718, 0.5375, 0.3246]], "relaxed_in": "r²SCAN+rVV10", "starting_structure": "a measured one from the Crystallography Open Database"}, "ground_state": {"method": "r²SCAN+rVV10", "program": "dft", "energy_above_hull_meV_per_atom": 0, "magnetic_order": "none"}, "notes_on_the_results": {"notes": ["Without the coupling, neither edge is a threefold level that lies clear of the other bands, so no split-off energy is given."]}, "run_times": {"this_property": ["r²SCAN single point, 2 runs (56 atoms): 13 s (6 k-points) and 60 s (24 k-points) on 16 vCPUs (Intel Xeon).", "r²SCAN single point with band energies, 3 runs (56 atoms, 6 k-points): from 29 s (bands at 8 k-points) to 59 s (bands at 35 k-points) on 16 vCPUs (Intel Xeon), summing to 2.2 min.", "r²SCAN+SOC single point with band energies (56 atoms, 6 k-points, with a search for the band edges over many further k-points): 1.9 min on 16 vCPUs (Intel Xeon).", "Together these used 85 vCPU-minutes."]}}